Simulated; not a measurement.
{"formula": "Mg4Pt7Ga6", "space_group": "Im-3m", "property": "plasma frequency and Fermi velocity", "method": {"name": "r²SCAN", "program": "The DFT code and BoltzTraP2 26.3.1", "known_error": "In our tests on 28 metals, its plasma frequencies missed the measured ones by 13% in the median and were mostly too high, most of all in the magnets Fe and FeSn, at 1.7 and 2.6 times the measured."}, "notes": ["BoltzTraP2 interpolated the bands from 84 irreducible k-points. The sums over the Fermi surface are at 300 K, without spin–orbit coupling. The plasma frequency is Drude's, unscreened. All electrons are taken to have one mean free path λ, which isn't calculated. Correlations that make electrons heavier are left out."], "values": {"plasma_frequency_eV": 5.0, "rms_fermi_velocity_1e5_m_per_s": 6.99, "resistivity_times_mean_free_path_1e-16_ohm_m2": 14.2}, "structure": {"cell": {"a": 8.188}, "sites": [["Mg", "8c", 0.25, 0.25, 0.25], ["Pt", "2a", 0, 0, 0], ["Pt", "12d", 0.25, 0, 0.5], ["Ga", "12e", 0.3094, 0, 0]], "relaxed_in": "r²SCAN", "starting_structure": "a calculated one from the Alexandria database"}, "ground_state": {"method": "r²SCAN", "program": "dft", "energy_above_hull_meV_per_atom": 3, "magnetic_order": "none"}, "notes_on_the_results": {"notes": ["On their own k-mesh, these sums have 0.32 states per eV and atom at the Fermi level."]}, "run_times": {"this_property": ["r²SCAN single point with band energies (17 atoms, 6×6×6 k-mesh, bands at 20 k-points): 19 s on 4 vCPUs (Intel Xeon).", "r²SCAN single point with band energies, 4 runs (17 atoms, 6×6×6 k-mesh): from 9 s (bands at 47 k-points) to 61 s (bands at 320 k-points) on 16 vCPUs, summing to 2.3 min.", "BoltzTraP2, band interpolation and Boltzmann transport, 3 runs (17 atoms, 6 bands): from 5 s (84 irreducible k-points) to 6 s (47 irreducible k-points) on 4 vCPUs (AMD EPYC), summing to 17 s.", "Together these used 39 vCPU-minutes."]}}